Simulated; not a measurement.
{"subject": "Diffusion of N along the coincidence interface of Cu(001) with TiN(001)", "series": ["Solutes and the host's own atoms diffusing along the coincidence interface of Cu(001) with TiN(001), in which the moving element changes", "Diffusion of N along interfaces of Cu (fcc), in which the liner or cap changes"], "method": "Plane-wave PAW r²SCAN, at a cutoff of 510 eV, with no spin–orbit coupling, zero-point energy, tunnelling or entropy. The periodic cell has 177 sites and one defect, 9.1 Å from its images. Its size is fixed, as are the atoms at its second interface, 15.0 Å away through the Cu and 8.7 Å on the other side. The perfect crystal's cell has 108 sites, and meshes that are about as dense. A learned potential proposed the defect's forms and the hops between them, some of several atoms at once, from 4.5 Å into the Cu, where heights are negative, to 1.0 Å beyond the interface. The guest wasn't tried on the sites of the TiN or inside that, where it may lie lower. An optimiser of ours then relaxed on r²SCAN's forces the forms that might be lowest, and the forms and saddles of the lowest routes, aiming at 0.03 eV/Å, on 5 k-points and with a Gaussian smearing of 0.25 eV. Those runs had no spin. Hops in which atoms pass from site to site in a ring round the cell were left out. Each relaxed hop was traced from end to end, in steps that move no atom by more than about 1 Å, so a short one may have no points but its ends and its top. No frequencies were calculated. Each energy is a single point on 30 k-points, with a search for lower electronic states, extrapolated from a smearing of 0.15 eV. There the program solves a few k-points and interpolates to the rest, and the search's trials take a coarser mesh. The other methods are such single points on r²SCAN's deciding structures, on 30 k-points, scaled to their own volume of Cu: PBEsol (480 eV, lengths × 0.9964) and RPBE (480 eV, lengths × 1.0269). Lengths, charges and moments are r²SCAN's. A route is a chain of hops that carries N on without end, at least partly along the named direction, and its migration barrier is its highest point over that defect's lowest form. Each activation energy counts from the lowest state in its own cell, so where the interface binds the mover it can have a higher one than the crystal and still carry more. An activation energy adds the cost of forming that defect from the lowest state of N in the same cell, with the host's atoms taken from or given to the perfect crystal. N was made to travel only as an interstitial.", "known_errors": "In random cases without a gap, a second search, twice as hard and on another potential, changed the easiest direction's value by 0.03 eV on average (2% of the mean value), and by over 0.1 eV in 4 of 32, and the other direction's by 0.02 eV on average (1% of the mean value), and by over 0.1 eV in 3 of 32. In tests, mostly of metals' grain boundaries, a new search in a cell of about twice the area changed the easiest direction's value by 0.15 eV on average (8% of the mean value), and by over 0.1 eV in 7 of 12, and the other direction's by 0.13 eV on average (6% of the mean value), and by over 0.1 eV in 3 of 11. One ordered boundary or interface at 0 K isn't a real one, which is more disordered and has many routes.", "lab_check": "This sort missed its lab check, of activation energies along wires' interfaces. Differences between liners or caps were off by 0.39 eV, or 128% of their measured size. Real liners and caps are often amorphous, and ours are crystals.", "clean_interface": {"method": "r²SCAN", "surface_cells_of_wire_and_partner": [13, 9], "angle_between_their_shortest_lattice_vectors_deg": 33.7, "wire_strain_percent": 0, "partner_principal_strains_percent": [1.5, 1.5], "wire_thickness_A": 15.0, "partner_thickness_A": 8.6, "wire_atoms_in_a_full_layer": 13, "wire_atoms_added_at_the_interface": 1, "wires_outer_layers": [{"atoms": 14, "spacing_from_the_partners_first_layer_A": 2.32}], "pairs_across_the_interface": {"Cu-N": {"shortest_A": 1.99, "within_2.44_A": {"pairs_per_nm2": 7.2, "mean_A": 2.01}}, "Cu-Ti": {"shortest_A": 2.67, "within_3.5_A": {"pairs_per_nm2": 45.7, "mean_A": 2.96}}}, "work_of_separation_J_m2": 1.44, "parted_face": "The faces keep the interface's own arrangement or number of atoms, so they aren't both perfect.", "work_of_adhesion_against_a_perfect_face_J_m2": 1.32, "work_of_parting_one_layer_within_the_wire_J_m2": 2.85, "found_by": "learned potentials' searches over translations and the number of the wire's atoms, with the lowest forms relaxed in r²SCAN. The orientation and termination were chosen, and the interface was kept sharp."}, "in_the_perfect_crystal": [{"defect": "N on a site", "searched": {"PET-MAD": {"starts": 5, "forms": 1}, "r²SCAN": {"forms": 1}}, "forms": [{"form": "A", "N": {"neighbours_A": {"Cu": [1.88, 1.89, 1.89, 1.89, 1.98]}, "next_atom_beyond_those_A": 3.03, "Voronoi_volume_A3": 9.6, "from_the_nearest_Cu_site_A": 1.63, "Bader_charge_e": -1.16}, "over_the_lowest_form_eV": {"r²SCAN": 0.0}}], "lowest_form_over_the_lowest_state_of_N_here_eV": {"r²SCAN": 0.8, "PBEsol": 0.87, "RPBE": 0.69}}, {"defect": "N as an interstitial", "searched": {"PET-MAD": {"starts": 23, "forms": 2, "paths": 8}, "r²SCAN": {"forms": 2, "paths": 1, "further_tops_looked_at": 3}}, "forms": [{"form": "A", "N": {"neighbours_A": {"Cu": [1.91, 1.91, 1.91, 1.91, 1.91, 1.92]}, "next_atom_beyond_those_A": 3.14, "Voronoi_volume_A3": 7.0, "Bader_charge_e": -1.26}, "over_the_lowest_form_eV": {"r²SCAN": 0.0}}, {"form": "B", "N": {"neighbours_A": {"Cu": [1.81, 1.81, 1.81, 1.82]}, "next_atom_beyond_those_A": 2.98, "Voronoi_volume_A3": 8.7, "Bader_charge_e": -1.09}, "over_the_lowest_form_eV": {"r²SCAN": 1.08}}], "lowest_form_over_the_lowest_state_of_N_here_eV": {"r²SCAN": 0.0, "PBEsol": 0.0, "RPBE": 0.0}, "main_hops": [{"hop": 1, "between_forms": ["A", "B"], "atoms_that_move_A": [["N", 1.55]], "N_at_the_top": {"neighbours_A": {"Cu": [1.81, 1.81, 1.81, 1.82]}, "next_atom_beyond_those_A": 2.98, "Voronoi_volume_A3": 8.7, "Bader_charge_e": -1.09}, "top": "Its higher end, as no barrier was found between the two.", "top_over_its_two_ends_eV": {"r²SCAN": [1.08, 0.0]}, "top_over_the_lowest_form_eV": {"r²SCAN": 1.08}}], "lowest_route_in_any_direction": {"hops_in_a_repeat": 2, "repeat_A": 2.53, "highest_hop": 1, "migration_barrier_eV": {"r²SCAN": 1.08, "PBEsol": 1.08, "RPBE": 0.86}}}], "at_the_interface": [{"defect": "N on a site", "searched": {"PET-MAD": {"starts": 30, "forms": 14}, "r²SCAN": {"forms": 1}}, "forms": [{"form": "A", "N": {"height_A": -0.97, "neighbours_A": {"Ti": [1.9], "Cu": [1.97, 1.98, 2.0, 2.02, 2.12]}, "next_atom_beyond_those_A": 2.94, "Voronoi_volume_A3": 8.1, "from_the_nearest_Cu_site_A": 1.66, "Bader_charge_e": -1.39}, "host_atoms_well_off_their_sites": 2, "over_the_lowest_form_eV": {"r²SCAN": 0.0}}], "lowest_form_over_the_lowest_state_of_N_here_eV": {"r²SCAN": 0.0, "PBEsol": 0.06, "RPBE": 0.0}}, {"defect": "N as an interstitial", "searched": {"PET-MAD": {"starts": 156, "forms": 51, "paths": 713}, "r²SCAN": {"forms": 13, "paths": 8, "further_tops_looked_at": 28}}, "forms": [{"form": "A", "N": {"height_A": -0.96, "neighbours_A": {"Ti": [1.91], "Cu": [2.03, 2.06, 2.1, 2.19, 2.2, 2.23]}, "next_atom_beyond_those_A": 2.93, "Voronoi_volume_A3": 8.5, "Bader_charge_e": -1.36}, "over_the_lowest_form_eV": {"r²SCAN": 0.0}}, {"form": "B", "N": {"height_A": -0.9, "neighbours_A": {"Cu": [1.89, 1.99, 2.0, 2.06, 2.27], "Ti": [1.92]}, "next_atom_beyond_those_A": 2.69, "Voronoi_volume_A3": 8.3, "Bader_charge_e": -1.33}, "over_the_lowest_form_eV": {"r²SCAN": 0.26}}, {"form": "C", "N": {"height_A": -0.95, "neighbours_A": {"Ti": [1.91], "Cu": [2.02, 2.04, 2.04, 2.05, 2.13]}, "next_atom_beyond_those_A": 2.75, "Voronoi_volume_A3": 8.6, "Bader_charge_e": -1.35}, "atoms_between_sites": ["Cu", "Cu", "Cu", "Cu", "Cu", "N"], "host_atoms_well_off_their_sites": 3, "over_the_lowest_form_eV": {"r²SCAN": 0.37}}, {"form": "D", "N": {"height_A": -1.0, "neighbours_A": {"Ti": [1.92], "Cu": [1.95, 2.04, 2.07, 2.11, 2.16]}, "next_atom_beyond_those_A": 2.77, "Voronoi_volume_A3": 8.9, "Bader_charge_e": -1.33}, "over_the_lowest_form_eV": {"r²SCAN": 0.43}}, {"form": "E", "N": {"height_A": -0.52, "neighbours_A": {"Cu": [1.89, 1.92, 2.0, 2.22], "Ti": [2.07, 2.09], "N": [2.37]}, "next_atom_beyond_those_A": 2.52, "Voronoi_volume_A3": 8.0, "Bader_charge_e": -1.35}, "over_the_lowest_form_eV": {"r²SCAN": 0.71}}, {"form": "F", "N": {"height_A": -0.48, "neighbours_A": {"Cu": [1.89, 1.9, 1.92], "Ti": [1.97, 2.13]}, "next_atom_beyond_those_A": 2.35, "Voronoi_volume_A3": 8.4, "Bader_charge_e": -1.31}, "atoms_between_sites": ["Cu", "Cu", "Cu", "Cu", "Cu", "N"], "host_atoms_well_off_their_sites": 4, "over_the_lowest_form_eV": {"r²SCAN": 1.06}}], "lowest_form_over_the_lowest_state_of_N_here_eV": {"r²SCAN": 0.08, "PBEsol": 0.0, "RPBE": 0.03}, "main_hops": [{"hop": 1, "between_forms": ["B", "C"], "atoms_that_move_A": [["N", 2.47], ["Cu", 1.06], ["Cu", 0.98], ["Cu", 0.92], ["Cu", 0.82]], "N_at_the_top": {"height_A": -0.71, "neighbours_A": {"Cu": [1.85, 1.93, 1.93], "Ti": [1.9]}, "next_atom_beyond_those_A": 2.55, "Voronoi_volume_A3": 9.1, "Bader_charge_e": -1.28}, "top_over_its_two_ends_eV": {"r²SCAN": [1.05, 0.95]}, "top_over_the_lowest_form_eV": {"r²SCAN": 1.31}}, {"hop": 2, "between_forms": ["C", "F"], "atoms_that_move_A": [["Cu", 1.78], ["Cu", 1.78], ["N", 1.73], ["Cu", 1.53], ["Cu", 1.52]], "N_at_the_top": {"height_A": -0.73, "neighbours_A": {"Cu": [1.82, 1.9, 1.93], "Ti": [1.88]}, "next_atom_beyond_those_A": 2.6, "Voronoi_volume_A3": 9.3, "Bader_charge_e": -1.25}, "top_over_its_two_ends_eV": {"r²SCAN": [0.98, 0.28]}, "top_over_the_lowest_form_eV": {"r²SCAN": 1.34}}, {"hop": 3, "between_forms": ["A", "D"], "atoms_that_move_A": [["N", 2.79], ["Cu", 0.81]], "N_at_the_top": {"height_A": -0.41, "neighbours_A": {"Cu": [1.81, 1.91], "Ti": [1.92, 2.08]}, "next_atom_beyond_those_A": 2.29, "Voronoi_volume_A3": 9.1, "Bader_charge_e": -1.3}, "top_over_its_two_ends_eV": {"r²SCAN": [1.36, 0.93]}, "top_over_the_lowest_form_eV": {"r²SCAN": 1.36}}, {"hop": 4, "between_forms": ["D", "E"], "atoms_that_move_A": [["N", 3.67]], "N_at_the_top": {"height_A": -0.52, "neighbours_A": {"Cu": [1.83, 1.83], "Ti": [1.89]}, "next_atom_beyond_those_A": 2.19, "Voronoi_volume_A3": 8.6, "Bader_charge_e": -1.25}, "top_over_its_two_ends_eV": {"r²SCAN": [0.98, 0.71]}, "top_over_the_lowest_form_eV": {"r²SCAN": 1.42}}], "lowest_route_along_[110]": {"highest_hop": 4, "migration_barrier_eV": {"r²SCAN": 1.42, "PBEsol": 1.43, "RPBE": 1.09}}, "lowest_route_along_[-110]": {"highest_hop": 4, "migration_barrier_eV": {"r²SCAN": 1.42, "PBEsol": 1.43, "RPBE": 1.09}}}], "result": {"in the perfect crystal": {"carried_in_r²SCAN_by": "N as an interstitial", "activation_energy_eV": {"r²SCAN": 1.08, "PBEsol": 1.08, "RPBE": 0.86}}, "along [110]": {"carried_in_r²SCAN_by": "N as an interstitial", "activation_energy_eV": {"r²SCAN": 1.49, "PBEsol": 1.43, "RPBE": 1.12}}, "along [-110]": {"carried_in_r²SCAN_by": "N as an interstitial", "activation_energy_eV": {"r²SCAN": 1.49, "PBEsol": 1.43, "RPBE": 1.12}}, "segregation_energy_eV_negative_if_bound": {"r²SCAN": -1.88, "PBEsol": -1.58, "RPBE": -1.55}, "easiest_top_over_the_lowest_state_in_the_perfect_crystal_eV": {"r²SCAN": -0.38, "PBEsol": -0.15, "RPBE": -0.43}, "easiest_direction_less_the_perfect_crystal_eV": {"r²SCAN": 0.41, "PBEsol": 0.35, "RPBE": 0.26}, "agreement": "The methods agree on the sign. In r²SCAN, PBEsol and RPBE the activation energy is higher along the interface. They span 0.15 eV, or 37% of the largest.", "with_the_segregation_energy_counted": {"about": "That difference plus the segregation energy is the change in the activation energy of the flux of N, while it's dilute and in equilibrium with the perfect crystal. A strongly bound one soon fills its sites, and then gains less.", "easiest_direction_less_the_perfect_crystal_eV": {"r²SCAN": -1.46, "PBEsol": -1.23, "RPBE": -1.29}, "agreement": "The methods agree on the sign. In r²SCAN, PBEsol and RPBE that flux has a lower activation energy along the interface. They span 0.23 eV, or 16% of the largest."}, "log10_rates": {"about": "The common logarithm of (kT/h) exp(−E/kT), per second, with that activation energy as E. The prefactor is assumed, and entropies and correlation are left out, so it may be off by a few powers of ten.", "at_100_C": {"easiest direction": {"r²SCAN": -7.2, "PBEsol": -6.4, "RPBE": -2.2, "spread": 5.0}, "perfect crystal": {"r²SCAN": -1.7, "PBEsol": -1.7, "RPBE": 1.3, "spread": 3.0}}, "at_400_C": {"easiest direction": {"r²SCAN": 2.0, "PBEsol": 2.4, "RPBE": 4.8, "spread": 2.8}, "perfect crystal": {"r²SCAN": 5.1, "PBEsol": 5.1, "RPBE": 6.7, "spread": 1.6}}}}, "structures": {"of": "N as an interstitial, at the interface, relaxed in r²SCAN", "cell_A": [[-7.5849, 5.0566, 0.0], [-5.0566, -7.5849, 0.0], [3.7924, -2.5283, 23.6599]], "interface_at_z_A": 11.83, "symbols": "Cu Cu Cu Cu Cu Cu Cu Cu Cu Cu Cu Cu Cu Ti N Ti N Ti N Ti N Ti N Ti N Ti N Ti N Ti N Cu Cu Cu Cu Cu Cu Cu Cu Cu Cu Cu Cu Cu Cu Cu Cu Cu Cu Cu Cu Cu Cu Cu Cu Cu Cu Cu Cu Cu Cu Cu Cu Cu Cu Cu Cu Cu Cu Cu Cu Cu Cu Cu Cu Cu Cu Cu Cu Cu Cu Cu Cu Cu Cu Cu Cu Cu Cu Cu Cu Cu Cu Cu Cu Cu Cu Cu Cu Cu Cu Cu Cu Cu Cu Cu Cu Cu Cu Cu Cu Cu Cu Cu Cu Cu Cu Cu Cu Cu Cu Cu Ti N Ti N Ti N Ti N Ti N Ti N Ti N Ti N Ti N Ti N Ti N Ti N Ti N Ti N Ti N Ti N Ti N Ti N Ti N Ti N Ti N Ti N Ti N Ti N Ti N Ti N Ti N Cu N", "lowest_form_A": [[6.32, 1.26, 21.86], [13.81, -1.35, 21.41], [8.88, -1.25, 21.75], [8.76, 1.35, 21.41], [8.83, 3.83, 21.75], [11.39, -6.36, 21.75], [11.34, -1.28, 21.75], [11.37, 1.24, 21.68], [6.3, -3.79, 21.67], [6.41, -1.18, 21.41], [13.93, 1.26, 21.67], [8.85, -3.77, 21.68], [11.46, -3.88, 21.41], [10.54, 2.14, 19.23], [12.64, 2.53, 19.19], [7.21, -2.96, 19.23], [9.26, -2.53, 19.24], [8.89, -0.43, 19.23], [10.96, -0.0, 19.24], [13.02, 0.43, 19.23], [10.11, -6.74, 19.23], [9.68, -4.68, 19.23], [11.78, -4.2, 19.31], [11.34, -2.1, 19.23], [13.5, -1.66, 19.32], [8.01, 3.84, 19.24], [10.11, 4.21, 19.23], [4.63, -1.31, 19.24], [6.72, -0.87, 19.32], [6.32, 1.26, 19.27], [8.45, 1.66, 19.31], [7.59, 2.56, 23.43], [15.14, -0.02, 23.43], [10.1, 0.04, 23.43], [10.1, 2.51, 23.39], [5.1, -2.5, 23.42], [12.65, -5.08, 23.43], [12.67, -0.01, 23.39], [12.65, 2.53, 23.41], [7.57, -2.51, 23.39], [7.62, 0.01, 23.43], [10.14, -5.03, 23.39], [10.14, -2.55, 23.43], [12.62, -2.53, 23.43], [5.08, 6.34, 1.53], [7.59, -3.79, 1.54], [7.6, 3.8, 1.53], [2.54, -1.26, 1.53], [2.55, 1.28, 1.55], [10.13, -1.25, 1.54], [10.13, 3.81, 1.53], [5.06, -1.25, 1.53], [5.07, 1.26, 1.54], [5.06, 3.81, 1.55], [7.6, -1.26, 1.55], [7.6, 1.29, 1.54], [10.11, 1.27, 1.55], [6.35, 5.07, 3.31], [1.29, 0.02, 3.32], [8.88, 2.55, 3.33], [8.87, 5.07, 3.31], [3.81, 0.01, 3.33], [3.82, 2.54, 3.33], [11.39, 2.54, 3.32], [6.33, -2.51, 3.31], [6.34, 0.02, 3.32], [6.34, 2.55, 3.32], [8.87, -2.52, 3.33], [8.87, 0.02, 3.33], [11.4, 0.03, 3.33], [2.55, -1.27, 5.11], [2.55, 1.27, 5.11], [10.14, 3.83, 5.11], [5.08, -1.26, 5.1], [5.09, 1.28, 5.1], [5.1, 3.83, 5.09], [7.6, -3.77, 5.09], [7.59, -1.25, 5.09], [7.62, 1.3, 5.1], [7.62, 3.83, 5.1], [10.14, -1.24, 5.09], [10.15, 1.3, 5.13], [12.68, 1.29, 5.09], [3.83, -0.02, 6.85], [3.84, 2.58, 6.84], [6.33, -2.49, 6.95], [6.36, 0.01, 6.87], [6.36, 2.57, 6.86], [6.38, 5.08, 6.96], [8.84, -2.51, 6.85], [8.86, 0.0, 6.85], [8.87, 2.61, 6.87], [8.86, 5.09, 6.97], [11.48, 0.04, 6.87], [11.44, 2.62, 6.9], [8.87, -5.1, 6.88], [5.12, 1.38, 8.57], [5.05, 3.87, 8.82], [7.64, -1.28, 8.77], [7.63, 1.21, 8.65], [7.57, 3.74, 8.68], [2.63, -1.39, 9.07], [10.15, -1.23, 8.54], [10.15, 1.35, 8.46], [10.1, 3.93, 8.84], [5.08, -1.13, 8.66], [12.73, 1.3, 8.75], [7.66, -3.77, 8.7], [10.15, -3.84, 8.46], [6.34, 2.48, 10.41], [13.27, 0.22, 10.96], [8.68, -0.34, 10.96], [8.98, 2.12, 10.4], [4.55, -1.55, 11.01], [3.8, 0.59, 10.36], [10.97, 0.18, 10.28], [11.5, 2.54, 10.45], [6.97, -2.56, 10.89], [6.31, 0.05, 10.4], [8.95, -4.96, 10.6], [9.28, -2.6, 10.26], [11.56, -2.06, 10.99], [4.25, 0.84, 12.97], [6.31, 1.26, 13.02], [5.9, 3.34, 13.02], [8.0, 3.78, 13.04], [2.5, -1.62, 13.04], [4.61, -1.28, 13.02], [6.72, -0.82, 13.04], [8.82, -0.42, 12.98], [8.36, 1.66, 13.02], [10.53, 2.08, 13.04], [10.12, 4.11, 12.78], [7.14, -2.96, 12.99], [9.26, -2.57, 12.95], [11.37, -2.12, 12.98], [10.93, 0.03, 12.96], [13.06, 0.41, 12.99], [12.63, 2.51, 13.02], [9.66, -4.65, 12.96], [6.3, 1.26, 15.12], [8.41, 1.67, 15.06], [8.03, 3.8, 15.09], [10.11, 4.2, 15.06], [4.63, -1.31, 15.09], [6.73, -0.85, 15.06], [8.85, -0.44, 15.07], [10.94, -0.01, 15.02], [10.51, 2.12, 15.1], [12.63, 2.52, 15.03], [7.13, -2.96, 15.08], [9.26, -2.54, 15.01], [11.36, -2.11, 15.07], [5.89, 3.36, 15.06], [13.04, 0.4, 15.08], [2.52, -1.69, 15.05], [9.7, -4.62, 15.08], [4.21, 0.84, 15.04], [8.42, 1.68, 17.18], [10.53, 2.1, 17.2], [10.11, 4.2, 17.18], [7.16, -2.95, 17.19], [6.73, -0.84, 17.17], [8.84, -0.43, 17.2], [10.95, 0.0, 17.16], [13.05, 0.42, 17.19], [12.64, 2.53, 17.15], [9.69, -4.64, 17.19], [9.27, -2.54, 17.15], [11.37, -2.11, 17.19], [13.48, -1.7, 17.18], [8.0, 3.79, 17.21], [10.11, -6.74, 17.15], [4.63, -1.27, 17.2], [11.8, -4.21, 17.18], [6.32, 1.26, 17.24], [7.92, 4.22, 11.04], [5.03, -3.6, 10.87]], "top_of_the_easiest_route_A": [[6.32, 1.26, 21.86], [13.81, -1.35, 21.41], [8.88, -1.25, 21.75], [8.76, 1.35, 21.41], [8.83, 3.83, 21.75], [11.39, -6.36, 21.75], [11.34, -1.28, 21.75], [11.37, 1.24, 21.68], [6.3, -3.79, 21.67], [6.41, -1.18, 21.41], [13.93, 1.26, 21.67], [8.85, -3.77, 21.68], [11.46, -3.88, 21.41], [10.54, 2.14, 19.23], [12.64, 2.53, 19.19], [7.21, -2.96, 19.23], [9.26, -2.53, 19.24], [8.89, -0.43, 19.23], [10.96, -0.0, 19.24], [13.02, 0.43, 19.23], [10.11, -6.74, 19.23], [9.68, -4.68, 19.23], [11.78, -4.2, 19.31], [11.34, -2.1, 19.23], [13.5, -1.66, 19.32], [8.01, 3.84, 19.24], [10.11, 4.21, 19.23], [4.63, -1.31, 19.24], [6.72, -0.87, 19.32], [6.32, 1.26, 19.27], [8.45, 1.66, 19.31], [7.55, 2.56, 23.42], [15.11, -0.02, 23.42], [10.06, 0.04, 23.42], [10.07, 2.51, 23.38], [5.07, -2.5, 23.43], [12.62, -5.07, 23.42], [12.64, -0.01, 23.39], [12.62, 2.53, 23.41], [7.54, -2.51, 23.38], [7.58, 0.0, 23.42], [10.11, -5.03, 23.39], [10.11, -2.55, 23.43], [12.59, -2.53, 23.42], [5.02, 6.33, 1.53], [7.53, -3.79, 1.53], [7.54, 3.8, 1.52], [2.48, -1.26, 1.52], [2.49, 1.28, 1.54], [10.06, -1.25, 1.55], [10.07, 3.81, 1.52], [5.0, -1.25, 1.52], [5.01, 1.26, 1.54], [5.0, 3.81, 1.54], [7.54, -1.26, 1.55], [7.54, 1.29, 1.53], [10.05, 1.26, 1.55], [6.26, 5.07, 3.3], [1.21, 0.02, 3.31], [8.78, 2.56, 3.31], [8.78, 5.07, 3.3], [3.71, 0.0, 3.32], [3.72, 2.54, 3.33], [11.31, 2.54, 3.3], [6.24, -2.51, 3.3], [6.25, 0.01, 3.31], [6.25, 2.55, 3.3], [8.78, -2.52, 3.33], [8.77, 0.01, 3.33], [11.31, 0.02, 3.34], [2.44, -1.27, 5.11], [2.42, 1.25, 5.14], [10.02, 3.84, 5.09], [4.95, -1.26, 5.09], [4.96, 1.26, 5.08], [5.0, 3.81, 5.08], [7.48, -3.77, 5.09], [7.46, -1.25, 5.09], [7.47, 1.31, 5.07], [7.5, 3.83, 5.1], [10.02, -1.25, 5.11], [10.02, 1.31, 5.08], [12.59, 1.29, 5.06], [3.69, -0.04, 6.88], [3.74, 2.54, 6.82], [6.14, -2.48, 6.94], [6.18, 0.02, 6.87], [6.21, 2.55, 6.89], [6.26, 5.05, 6.95], [8.65, -2.52, 6.86], [8.69, 0.06, 6.79], [8.73, 2.6, 6.84], [8.76, 5.07, 6.98], [11.35, 0.07, 6.79], [11.27, 2.61, 6.84], [8.7, -5.13, 6.9], [4.86, 1.36, 8.71], [4.92, 3.84, 8.75], [7.45, -1.24, 8.74], [7.43, 1.21, 8.58], [7.52, 3.73, 8.67], [2.47, -1.44, 9.03], [10.02, -1.16, 8.33], [9.99, 1.4, 8.47], [9.95, 4.04, 9.23], [4.92, -1.13, 8.73], [12.45, 1.24, 8.68], [7.33, -3.77, 8.65], [9.97, -3.84, 8.41], [6.29, 2.57, 10.38], [13.2, 0.1, 10.9], [8.5, -0.25, 10.97], [8.73, 2.08, 10.33], [4.54, -1.54, 11.08], [3.36, 0.53, 10.49], [10.82, 0.02, 10.22], [11.09, 2.38, 10.78], [6.8, -2.65, 10.87], [6.14, 0.14, 10.45], [8.49, -5.09, 10.28], [9.18, -2.35, 10.07], [11.6, -2.12, 10.98], [4.3, 0.82, 13.06], [6.34, 1.26, 13.03], [5.95, 3.34, 13.02], [8.04, 3.78, 13.0], [2.55, -1.66, 13.06], [4.67, -1.27, 13.04], [6.76, -0.83, 13.04], [8.87, -0.42, 12.96], [8.39, 1.7, 12.98], [10.61, 2.12, 12.91], [10.15, 4.15, 12.99], [7.14, -2.91, 13.0], [9.32, -2.59, 12.83], [11.4, -2.14, 12.98], [10.98, 0.04, 12.93], [13.12, 0.43, 12.95], [12.78, 2.6, 12.91], [9.83, -4.75, 13.21], [6.35, 1.27, 15.13], [8.46, 1.68, 15.04], [8.03, 3.76, 15.08], [10.14, 4.2, 15.03], [4.66, -1.29, 15.1], [6.77, -0.85, 15.07], [8.88, -0.42, 15.06], [10.98, 0.0, 15.0], [10.57, 2.11, 15.04], [12.67, 2.53, 15.01], [7.21, -2.95, 15.08], [9.3, -2.52, 15.03], [11.38, -2.1, 15.07], [5.92, 3.37, 15.06], [13.07, 0.43, 15.06], [2.56, -1.71, 15.07], [9.72, -4.61, 15.14], [4.25, 0.84, 15.09], [8.44, 1.68, 17.18], [10.55, 2.1, 17.18], [10.13, 4.2, 17.16], [7.18, -2.95, 17.19], [6.76, -0.84, 17.18], [8.86, -0.42, 17.19], [10.97, 0.01, 17.14], [13.06, 0.42, 17.18], [12.65, 2.53, 17.16], [9.71, -4.64, 17.22], [9.28, -2.52, 17.18], [11.39, -2.1, 17.19], [13.49, -1.69, 17.18], [8.02, 3.78, 17.2], [10.11, -6.75, 17.17], [4.65, -1.27, 17.21], [11.82, -4.21, 17.2], [6.33, 1.26, 17.24], [7.99, 4.23, 11.03], [9.09, -3.69, 11.31]]}, "run_times": ["search for forms and paths on the learned potential PET-MAD, 20 runs (108 to 178 atoms): 3 to 7,539 s each on 8 vCPUs (AMD EPYC, Intel Xeon).", "search for forms and paths on the learned potential PET-MAD (178 atoms): 11,319 s on 16 vCPUs (AMD EPYC).", "force constants on the learned potential PET-MAD, from which DFT's optimiser starts, 10 runs (177 to 178 atoms): 68 to 281 s each on 8 vCPUs (AMD EPYC, Intel Xeon).", "r²SCAN relaxations of forms, paths and saddles in the DFT code, 17 runs (177 to 178 atoms): 12 to 238 s each on one H100.", "r²SCAN single point, with a search for lower electronic states, in the DFT code, 15 runs (108 to 178 atoms): 39 to 135 s each on one H100.", "PBEsol stresses of the perfect crystal, for its lattice, in the DFT code (1 atoms): 4 s on 16 vCPUs (AMD EPYC).", "PBEsol single point, with a search for lower electronic states, in the DFT code, 8 runs (108 to 178 atoms): 23 to 57 s each on one H100.", "RPBE stresses of the perfect crystal, for its lattice, in the DFT code (1 atoms): 5 s on 16 vCPUs (AMD EPYC).", "RPBE single point, with a search for lower electronic states, in the DFT code, 8 runs (108 to 178 atoms): 25 to 56 s each on one H100.", "r²SCAN single point, with a search for lower electronic states, in the DFT code (177 atoms): 82 s on one H200.", "PBEsol single point, with a search for lower electronic states, in the DFT code (177 atoms): 43 s on one H200.", "RPBE single point, with a search for lower electronic states, in the DFT code (177 atoms): 40 s on one H200.", "r²SCAN relaxations of forms, paths and saddles in the DFT code, 5 runs (108 to 109 atoms): 190 to 2,265 s each on 8 vCPUs (AMD EPYC 9755).", "r²SCAN single point, with a search for lower electronic states, in the DFT code (108 atoms): 481 s on 16 vCPUs (AMD EPYC)."]}